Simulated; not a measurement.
{"formula": "V6CrAl", "space_group": "Pm-3", "property": "magnetic ground state among collinear orders", "method": {"name": "r²SCAN", "program": "dft", "known_error": "On metals of V to Ni other than oxides and halides in our tests, it told rightly whether a magnet has a net moment or is an antiferromagnet in 82 of 96, made strong magnets' net moments 14% too large on average, and gave moments to 13 of 22 that have no magnetic order. Its competing phases and elements may have used any of our builds. Put on one zero, their energies agreed within 0.13 meV per atom in nine of ten, but about one magnetic run in fifty ended in another state."}, "notes": ["The moments are spins alone, and a site's is that within a sphere whose radius is about 0.4 of its atom's shortest bond.", "Moments that are too large can reverse the polarisation's sign, as they do in iron.", "r²SCAN puts the magnetic metals Cr, Fe and Co too low in energy beside many of their compounds, so one that has been made can seem unstable, most of all where that element is among its competing phases.", "In our tests r²SCAN made most magnetic metals' net moments too large, a few by over half. A weak moment can be several times too large, and even a large one may not be real."], "caution": "Some of these results are doubtful; see the notes after them.", "values": {"magnetic_order": "ferrimagnetic", "kind_of_order_is_decided_in_this_method": true, "net_moment_μB_per_formula_unit": 0.25, "magnetisation_T": 0.028, "site_moments_μB": {"V": -0.22, "Cr": 1.87}, "spin_polarisation_at_fermi_level_percent": -29, "list_of_orders": [{"order": "parallel spins on Cr", "energy_meV_per_magnetic_atom": 0}, {"order": "spins opposed in 1/3 of the Cr–Cr pairs at 4.74 Å (1.5 μB on Cr)", "energy_meV_per_magnetic_atom": 81}, {"order": "no moments", "energy_meV_per_magnetic_atom": 117}]}, "structure": {"cell": {"a": 4.744}, "sites": [["V", "6f", 0.2431, 0, 0.5], ["Cr", "1a", 0, 0, 0], ["Al", "1b", 0.5, 0.5, 0.5]], "relaxed_in": "r²SCAN", "starting_structure": "a calculated one from the Alexandria database"}, "ground_state": {"method": "r²SCAN", "program": "dft", "energy_above_hull_meV_per_atom": 64}, "notes_on_the_results": {"notes": ["By their coarse meshes of k-points, the list's energies can be several meV off.", "The polarisation is averaged over about 0.1 eV, and is negative since it favours the minority spin.", "The sites' moments are largely cancelled by an opposed spin that is spread over the other atoms and between them.", "This is the lowest state found from 16 collinear starts. The list's distances and energies, per Cr, are from rougher runs with fewer k-points, on the structure relaxed from parallel spins. With the two compared states relaxed and with the full k-points, the best other state whose large spins aren't parallel lies 77 meV per Cr higher."]}}